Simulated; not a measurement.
{"formula": "CoSnS", "space_group": "Pmn2_1", "property": "band gap", "method": {"name": "HSE06, without phonons or spin–orbit coupling, but for the values that name the coupling", "program": "dft", "known_error": "In our tests HSE06 closed several narrow gaps, of up to 0.3 eV, and an optical one of 0.75 eV. A zero can also be false where the real crystal has a lower symmetry."}, "notes": ["The calculation keeps the crystal's symmetry, so it could miss a gap that needs orbitals or charges to order, or atoms to pair.", "The remaining notes are on the crystal's structure and ground state.", "r²SCAN puts the magnetic metals Cr, Fe and Co too low in energy beside many of their compounds, so this crystal's energy above the hull may be too high."], "structure": {"cell": {"a": 3.263, "b": 5.163, "c": 5.931}, "sites": [["Co", "2a", 0, 0.1923, 0], ["Sn", "2a", 0, 0.4434, 0.365], ["S", "2a", 0, 0.0474, 0.6378]], "relaxed_in": "r²SCAN", "starting_structure": "a calculated one from the Alexandria database"}, "values": {"band_gap_eV": 0.0, "band_gap_with_spin_orbit_eV": 0.0}, "ground_state": {"method": "r²SCAN", "program": "dft", "energy_above_hull_meV_per_atom": 48, "band_gap_eV": 0.0, "band_gap_with_spin_orbit_eV": 0.0, "magnetic_order": "none"}, "notes_on_the_results": {"notes": ["When HSE06 is made self-consistent with spin–orbit coupling, there is still no gap.", "The remaining notes are on the crystal's structure and ground state.", "Another structure of this formula, one built by analogy with a form of CoGeS, in space group P2_1/c, lies 44 meV per atom below the crystal."]}, "run_times": {"this_property": ["HSE06 single point with band energies (6 atoms, 192 k-points, bands at 4 k-points): 72 s on 16 vCPUs (AMD EPYC).", "HSE06 single point (6 atoms, 192 k-points): 46 s on 16 vCPUs (AMD EPYC).", "r²SCAN+SOC single point with band energies (6 atoms, 280 k-points, with a search for the band edges over many further k-points): 11 s on 16 vCPUs (AMD EPYC).", "HSE06+SOC single point (6 atoms, 192 k-points): 6.3 min on 16 vCPUs (AMD EPYC).", "Together these used 2.2 vCPU-hours."]}}